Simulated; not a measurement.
{"formula": "K2Mn(SeO4)2·2H2O", "space_group": "P-1", "property": "magnetocrystalline anisotropy and orbital moments", "method": {"name": "r²SCAN with spin–orbit coupling, in the projected form, by second variation", "program": "dft", "known_error": "On insulators with first-row d³ or high-spin d⁵ ions in our tests, it missed the measured anisotropy by up to 0.35 meV per magnetic atom. On eight of those in the DFT code, second variation missed by up to 0.13 meV, which was half of that crystal's measured value, and gave the wrong sign for one with a tiny anisotropy. r²SCAN has no unique form for spins that can tilt. On 60 random magnets with small cells, in the DFT code but with older PAW data and coarser k-meshes, the spin–orbit part in its multicollinear form, which we trust less, differed from the projected form's by a median of 21%, and had the other sign for 6. In the projected form, second variation came within 10% of self-consistent runs for 56 of the 58 of those that had both."}, "notes": ["These values belong to the calculated collinear order, which may well not be the real one, and another order would have others.", "In the calculated order, spins are opposed in all of the Mn–Mn pairs at 5.67 Å and in none at 6.52 Å. The real crystal's pattern can be another.", "Spin–orbit coupling is added to the collinear state by second variation. In r²SCAN the spin moments within atomic spheres are Mn ±4.24 μB. This calculation leaves out the U, so its moments and gap differ from the ground state's. Without spin–orbit coupling, and on a rough k-mesh, the gap is about 2.5 eV.", "The anisotropy is for 0 K, and includes the dipolar energy.", "The remaining notes are on the crystal's structure and ground state.", "In our tests on oxides of divalent Mn or Ni, the gap in r²SCAN with a U was mostly too narrow, by up to 1.8 eV.", "r²SCAN+U can choose the wrong magnetic order, or give one to a crystal that really has none."], "structure": {"cell": {"a": 5.669, "b": 6.516, "c": 7.494, "alpha": 109.82, "beta": 97.27, "gamma": 105.22}, "sites": [["K", "2i", 0.2762, 0.6802, 0.2688], ["Mn", "1a", 0, 0, 0], ["H", "2i", 0.1324, -0.0163, 0.6801], ["H", "2i", 0.1478, 0.1546, 0.3976], ["Se", "2i", 0.3653, 0.6915, 0.7723], ["O", "2i", 0.0331, 1.0085, 0.2988], ["O", "2i", 0.1577, 0.7186, 0.9094], ["O", "2i", 0.269, 0.4273, 0.6091], ["O", "2i", 0.3967, 0.881, 0.6697], ["O", "2i", 0.3627, 0.2635, 0.0847]], "relaxed_in": "r²SCAN+U (U = 1.7 eV on Mn)", "starting_structure": "a measured one from the Crystallography Open Database"}, "values": {"anisotropy_constant_MJ_per_m3": 0.0019, "anisotropy_energy_meV_per_magnetic_atom": 0.0029, "easy_axis": "[1 −0.23 0.62]", "hard_axis": "[0.08 1 0.82]", "direction_is_clear_of_the_known_error": false}, "ground_state": {"method": "r²SCAN+U", "program": "dft", "energy_above_hull_meV_per_atom": 0, "magnetic_order": "antiferromagnetic"}, "notes_on_the_results": {"notes": ["The easiest direction comes out as [1 −0.23 0.62]. Spins along [1 0.71 −0.29] cost 0.0029 meV per magnetic atom more, and along [0.08 1 0.82], the hardest, 0.0265. The barrier between the first two is K = 0.0019 MJ/m³. K is less than semilocal functionals usually miss by in an insulator, so which direction is easier isn't settled.", "In meV per magnetic atom, the energy along [1 0.71 −0.29] less that along [1 −0.23 0.62] is made of −0.0012 from spin–orbit coupling in second variation and +0.0041 from the dipolar fields between the atoms (without a sample's shape). Half the change in each element's spin–orbit energy is K +0.0000, Mn +0.0019, H +0.0000, Se −0.0019, O −0.0010. That splits what two elements cause together equally between them, and would add up to the first part if second order were exact.", "Orbital moments projected on orthogonalised (Löwdin) atomic orbitals are all under 0.002 μB.", "The dipolar part is summed over the spin density of the run without spin–orbit coupling. It leaves out each atom's field on itself, taking an atom to be all the points that lie nearest to it. With touching spheres as the atoms, it would be +0.0074 meV per magnetic atom, in place of +0.0041.", "In its projected form, r²SCAN sees the spin density only along the direction that is being tested, so a tilt of the spins away from that direction has no exchange field.", "The finest k-mesh has 192 points, with a smearing of 0.05 eV. The directions are compared by their free energies at that smearing. The PAW data and the cutoff, of 594 eV, are the defaults of the DFT code."]}, "run_times": {"this_property": ["r²SCAN single point (38 atoms, 24 k-points, spin-polarised): 20 s on 8 vCPUs (Intel Xeon).", "NumPy and SciPy, dipolar sum over the spin density: 21 s on 8 vCPUs (Intel Xeon).", "r²SCAN single point with force-theorem magnetic anisotropy, continued from the converged state, 2 runs (38 atoms, 24 k-points, spin-polarised): 62 s and 3.7 min (192-point k-mesh for the non-self-consistent bands) on 8 vCPUs (Intel Xeon).", "Together these used 43 vCPU-minutes."]}}